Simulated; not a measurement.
{"material": "amorphous Sn₃₇Ga₃₅In₂₈ oxide", "nominal_atomic_percent": {"Ga": 13.04, "In": 10.43, "O": 62.76, "Sn": 13.78}, "how_its_cells_were_made": "The learned potential PET-MAD-S 1.6 cooled 6 melts of about 102 atoms (starting temperature 3400 to 4000 K) at 75 to 89 K/ps, with its pressure corrected to DFT's, to 45% of their starting temperature, and then to 300 K in a few ps. VASP, in r²SCAN+rVV10 without spin, then relaxed each glass's atoms and volume at 0 K. Springs kept the hot anions from pairing. So fast a quench leaves more disorder than a real glass has, and the composition may really crystallise or unmix.", "cell": "Number 3 of 6. One cell's values scatter about the glass's.", "atoms_in_the_cell": {"Ga": 13, "In": 11, "O": 64, "Sn": 14}, "structure": {"method": "A learned potential's quench, last relaxed in r²SCAN+rVV10 by our DFT code.", "cubic_cell_side_angstrom": 10.813, "positions_angstrom": {"Ga": [[10.04, 2.77, 6.19], [5.04, 4.22, 6.39], [3.18, 1.87, 10.33], [9.31, 8.66, 8.34], [0.72, 10.66, 7.27], [5.94, 9.64, 5.54], [9.0, 9.95, 2.07], [4.39, 1.12, 5.15], [1.3, 7.77, 2.98], [2.5, 9.59, 9.07], [2.84, 5.78, 5.31], [5.62, 1.81, 8.19], [6.22, 8.91, 1.29]], "In": [[4.03, 3.47, 2.9], [7.69, 4.26, 7.95], [0.64, 0.54, 0.35], [0.72, 7.49, 10.55], [2.69, 6.15, 8.36], [8.14, 6.59, 10.11], [8.37, 0.9, 10.2], [2.35, 2.75, 7.6], [2.06, 4.86, 0.65], [9.92, 9.28, 4.99], [5.83, 1.51, 1.09]], "O": [[1.21, 0.19, 9.07], [2.43, 9.89, 7.2], [8.4, 7.13, 7.81], [5.96, 7.84, 4.75], [6.52, 5.29, 6.52], [8.23, 10.17, 8.61], [5.83, 8.45, 7.29], [1.89, 3.1, 9.94], [1.45, 6.74, 1.49], [3.62, 5.5, 10.2], [5.2, 2.41, 6.26], [2.28, 9.37, 3.03], [9.01, 4.74, 9.39], [6.17, 0.45, 4.52], [6.38, 5.9, 9.47], [8.74, 3.13, 2.85], [9.24, 4.5, 6.31], [6.89, 3.42, 0.37], [5.64, 3.62, 8.55], [10.18, 8.37, 2.76], [10.18, 5.47, 3.48], [8.3, 5.88, 1.28], [2.57, 1.64, 5.87], [6.13, 2.72, 2.97], [9.68, 10.31, 0.45], [0.0, 4.26, 0.87], [10.5, 9.08, 7.06], [3.79, 1.57, 8.64], [10.11, 0.92, 6.76], [7.79, 2.1, 8.2], [4.17, 9.54, 9.85], [5.15, 5.08, 1.89], [7.68, 0.7, 1.7], [0.8, 7.7, 4.86], [3.09, 6.97, 3.85], [3.5, 1.54, 3.52], [1.0, 10.36, 5.09], [6.23, 0.76, 9.91], [1.27, 5.12, 5.92], [6.01, 0.16, 7.32], [0.97, 5.53, 9.56], [2.07, 4.06, 2.62], [6.87, 8.61, 10.43], [2.74, 0.71, 0.81], [3.22, 7.17, 6.48], [10.08, 1.97, 10.32], [8.25, 2.07, 5.51], [4.14, 10.01, 5.17], [4.39, 4.85, 4.64], [7.68, 8.62, 2.37], [7.04, 5.82, 3.53], [8.86, 7.23, 5.06], [1.71, 9.29, 0.27], [3.4, 4.55, 7.18], [9.66, 7.94, 9.99], [5.18, 10.41, 1.62], [0.26, 2.78, 4.61], [9.22, 10.81, 3.7], [1.82, 7.9, 8.86], [4.3, 2.93, 0.58], [7.9, 9.59, 5.88], [0.32, 3.15, 7.72], [0.58, 1.54, 2.35], [4.75, 7.91, 1.8]], "Sn": [[2.55, 8.84, 5.5], [5.33, 4.53, 10.39], [10.39, 5.88, 5.44], [8.73, 6.92, 2.93], [5.98, 9.63, 8.95], [3.36, 9.63, 1.34], [7.74, 1.44, 3.67], [1.54, 1.23, 4.12], [5.05, 6.6, 3.34], [10.78, 3.53, 2.7], [7.1, 7.2, 6.33], [10.7, 3.75, 9.65], [7.23, 4.31, 2.14], [8.08, 0.57, 6.89]]}}, "density": {"method": "The volume that VASP's r²SCAN+rVV10 gave after the learned potential's quench.", "known_error": "It was 4% from the measured density (root mean square) in 45 oxide glasses and dense films.", "g_per_cm3": 6.38}, "thermal_conductivity": {"method": "Calculated by the harmonic theory of Allen and Feldman, in r²SCAN+rVV10 without spin, by our plane-wave PAW DFT code. That relaxed the cell's atoms again at its volume, to 0.003 eV/Å, and found its force constants by perturbation theory, at 500 eV and Γ. They were interpolated to 4×4×4 wavevectors, with the long-ranged forces of the Born charges. A mode's diffusivity sums its couplings to the others by the heat flux, and we gave that sum's delta function a Gaussian's standard deviation of 1 meV, which is four spacings of the lower half of the modes. The modes have Bose–Einstein statistics, and the structure is frozen at every temperature. Anharmonicity, the long free paths of sound waves, any electrons' heat and a film's interfaces are left out.", "known_error": "It usually reads low, and it failed its check on films. For about 55 bulk oxide glasses at room temperature, it gave a median 0.8 of the measured value, and 0.65 to 1.1 for eight in ten. About a quarter of those were measured as diffusivities, which we multiplied by our own heat capacities. For 19 oxide and nitride films the median was 0.8 too, but that range was 0.5 to 1.6, and it predicted the changes between one laboratory's films no better than assuming none. In–Zn and In–Ga–Zn oxides read 0.45 to 0.75, and no oxide of Hf or Zr could be checked. Other temperatures are nearly unchecked, and the cold values can be much lower still, as Si₃N₄'s was at 100 K.", "at_300_k_w_per_m_k": 0.805, "along_x_y_and_z_at_300_k_w_per_m_k": [0.859, 0.788, 0.769], "by_temperature_w_per_m_k": {"100 K": 0.435, "150 K": 0.582, "200 K": 0.685, "250 K": 0.756, "300 K": 0.805, "400 K": 0.866, "500 K": 0.899, "600 K": 0.919}}, "dielectric_response": {"method": "Perturbation theory in r²SCAN+rVV10 by our DFT code, on a shifted 2×2×2 mesh, with the ions' part from the harmonic modes at Γ. One soft mode can dominate that part in a cell.", "known_error": "These weren't themselves checked against measurements. In 356 oxide cells both constants were a median 2% above those of a method in VASP, whose static constant erred by about 25% against measured oxides. That one was 1.6 to 1.8 times too high for five of nine films with much La or Zr, and only 0.4 to 0.6 of the four highest measured constants, those of Nb₂O₅, SrTa₂O₆, LaLuO₃ and a bismuth borate.", "electronic_dielectric_constant": 4.2, "static_dielectric_constant": 15.6, "mean_born_charges_e": {"Ga": 3.03, "In": 3.33, "O": -2.08, "Sn": 4.09}}, "run_times": ["r²SCAN+rVV10 relaxation, perturbation theory with a field and Allen–Feldman sums in our DFT code (102 atoms): 645 s on 16 vCPUs (AMD EPYC)."]}